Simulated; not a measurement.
{"formula": "DyTaO4", "space_group": "P2/c", "property": "band gap", "method": {"name": "HSE06, without phonons or spin–orbit coupling, but for the values that name the coupling", "program": "our DFT code"}, "notes": ["HSE06's band edges were sought on its k-mesh, at points where the ground state's bands lie at or near their edges, and where its own levels pointed to a narrower gap. So a place that symmetry doesn't fix is usually taken from those bands, and is only rough.", "Real 4f levels can lie within the gap, and absorb light below it.", "Coordinates of k are in the reciprocal axes of the conventional cell.", "The remaining notes are on the crystal's structure and ground state.", "Dy is calculated as trivalent, with its 4f electrons held in the core, so their moment and levels are left out. Its PAW file is pslibrary's, regenerated with an added f projector that was set by agreement with VASP.", "The ground state's values with spin–orbit coupling are our DFT code's without it, plus the changes that VASP finds in r²SCAN, since our DFT code can't add it with our PAW files that hold 4f electrons in the core."], "values": {"band_gap_eV": 5.69, "gap_type": "indirect", "valence_top_at": "Γ", "conduction_bottom_at": "near k = (0.34, 0.5, 0.35)", "least_direct_gap_eV": 6.12, "least_direct_gap_at": "near k = (0.27, 0.3, 0.29)", "band_gap_with_spin_orbit_eV": 5.63, "least_direct_gap_with_spin_orbit_eV": 6.07}, "structure": {"cell": {"a": 5.111, "b": 5.439, "c": 5.303, "beta": 96.5}, "sites": [["Dy", "2e", 0, 0.2351, 0.25], ["Ta", "2f", 0.5, 0.6958, 0.25], ["O", "4g", 0.2512, 0.0822, 0.599], ["O", "4g", 0.2673, 0.438, 0.9904]], "relaxed_in": "r²SCAN", "starting_structure": "a calculated one from the Materials Project"}, "ground_state": {"method": "r²SCAN", "program": "our DFT code", "energy_above_hull_meV_per_atom": 0, "band_gap_eV": 4.57, "band_gap_with_spin_orbit_eV": 4.52, "magnetic_order_without_4f_moments": "none"}, "notes_on_the_results": {"notes": ["The gap with spin–orbit coupling is HSE06's, less the 0.06 eV that the coupling takes from the gap in VASP's r²SCAN on this structure. That is only an estimate. The least direct gap with it is estimated in the same way. The coupling can't be added in our DFT code, since our PAW files with 4f electrons in the core are only scalar-relativistic."], "on_the_method": {"known_error": "In our tests on 35 oxides of early transition metals to which it gave over 4 eV, HSE06's gap was always wider than the measured one, mostly an edge of absorption, by 1.0 eV on average."}}, "run_times": {"this_property": ["Our DFT code, HSE06 single point with band energies (12 atoms, 40 k-points, bands at 8 k-points): 75 s on 16 vCPUs (AMD EPYC)."]}}